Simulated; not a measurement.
{"material": "amorphous Ca₀.₇Y₀.₃O₁.₁₅ on 4H-SiC", "family": "amorphous insulators on GaN and silicon carbide", "design": {"channel": "4H-SiC", "host": "Ca", "guest": "Y", "share": 0.3, "nitrogen": 0}, "what": "one cell of amorphous Ca₀.₇Y₀.₃O₁.₁₅", "formula": "Ca33Y14O54", "method": "Quenched from the melt with the learned potential PET-MAD, which also gave the vibrations, and relaxed with its cell in r²SCAN (our DFT code). The gap with vibrations is from one snapshot, so its difference from the gap at rest is noisy. A gap is at Γ. It passes over one filled level for every 20 anions, and up to as many empty ones that are spread over fewer than ten atoms. Our DFT code is version 0.2.0, and VASP is version 6.6.1, in our patched build r10. PET-MAD gives forces in two ways, as the gradient of its energy and by a quicker direct prediction, which needn't agree with it. This cell was quenched with the gradient, and the glasses in the method's own check against measurements with the direct forces. The optical permittivity is from r²SCAN in VASP.", "check_against_measurements": {"summary": "Barriers for holes were compared with 18 photoemission values from three groups, mostly of simple oxides on GaN. A change of insulator within one group's values was 0.63 eV off, against 1.03 eV for predicting no change, but among the metal oxides alone it was hardly better than predicting no change. Barriers for electrons failed the same check (1.6 eV off, no better than no change), and oxynitrides, the interface's own dipole and the other properties are unchecked.", "properties": {"barrier for holes": {"bar": "missed, with an error in a change of 0.63 eV, where 0.5 was allowed and predicting no change gives 1.03", "least_change_taken_as_resolved": "0.65 eV"}}, "failed": {"barrier for electrons": "an error in a change of 1.63 eV, against a bar of 0.50 and 1.60 for predicting no change"}}, "known_limit": "Against 12 measured cases on GaN and SiC, ten of this method's conduction edges were within about 0.8 eV, as often high as low. MgO's was about 3 eV too low, and that of an oxide of Al and Ti 1.5 eV too high. So a change in the barrier for electrons between insulators was no better than predicting none.", "caveats": ["By our own rule, a cell is partly crystallised if its cations' strongest Bragg peak is over half a perfect crystal's. Glassy ones have 0.15 to 0.4 of it, and some lie between.", "The hybrid's gaps of these glasses can miss those of real films by about 2 eV either way. Silica's is 9.9 eV against a measured 8.9 (Afanas'ev and Stesmans, 2000), and MgO's barriers on GaN are 2.3 eV for holes and 0.1 for electrons, against a measured 1.2 and 2.8 (Supardan and colleagues, 2019)."], "quench_ps": 13.8, "partly_crystallised": false, "density_g_cm3": 3.677, "optical_permittivity_zz": 3.517, "gap_ev": {"r2scan": 3.461, "hse06": 4.431, "dielectric_dependent_pbe0": 5.458, "dielectric_dependent_pbe0_with_vibrations": 5.354}, "cations": {"Ca": {"anions_around": 5.394, "median_bond_angstrom": 2.354}, "Y": {"anions_around": 5.857, "median_bond_angstrom": 2.277}}, "largest_force_left_ev_angstrom": 0.022, "structure_from_learned_potential": {"lattice_angstrom": [[11.664, 0.0, 0.0], [0.0, 11.664, 0.0], [0.0, 0.0, 11.664]], "sites_fractional": [["Ca", 0.9338, 0.5475, 0.4922], ["Ca", 0.8531, 0.3084, 0.4], ["Ca", 0.233, 0.7016, 0.8879], ["O", 0.5997, 0.7031, 0.3546], ["Ca", 0.3917, 0.5152, 0.4645], ["O", 0.1067, 0.5173, 0.551], ["O", 0.0922, 0.6125, 0.1676], ["Ca", 0.7346, 0.5518, 0.0076], ["O", 0.8484, 0.6831, 0.5925], ["Y", 0.7788, 0.816, 0.9854], ["O", 0.9778, 0.1198, 0.3641], ["Ca", 0.5773, 0.0861, 0.0437], ["Y", 0.3653, 0.027, 0.5693], ["O", 0.0189, 0.3427, 0.8122], ["O", 0.8197, 0.6716, 0.8576], ["Ca", 0.585, 0.059, 0.3894], ["O", 0.402, 0.971, 0.3959], ["Ca", 0.7232, 0.5523, 0.7109], ["Ca", 0.1964, 0.4843, 0.274], ["Ca", 0.6623, 0.817, 0.5487], ["Y", 0.3501, 0.4633, 0.0184], ["Y", 0.1373, 0.3253, 0.5092], ["O", 0.7547, 0.406, 0.8623], ["O", 0.8813, 0.9179, 0.8656], ["O", 0.3744, 0.65, 0.0216], ["O", 0.9324, 0.4457, 0.0473], ["O", 0.3735, 0.8245, 0.8434], ["Y", 0.918, 0.7827, 0.737], ["Ca", 0.6172, 0.2949, 0.5559], ["O", 0.0173, 0.3997, 0.3438], ["Y", 0.6136, 0.3235, 0.2332], ["Ca", 0.2376, 0.9632, 0.9091], ["Ca", 0.3963, 0.2636, 0.722], ["O", 0.0885, 0.6932, 0.7521], ["Y", 0.4812, 0.81, 0.0074], ["O", 0.5971, 0.6429, 0.606], ["Ca", 0.4743, 0.994, 0.8117], ["Ca", 0.1516, 0.7156, 0.5643], ["O", 0.55, 0.3807, 0.717], ["Ca", 0.2539, 0.7256, 0.165], ["O", 0.6289, 0.9235, 0.9273], ["O", 0.277, 0.3746, 0.4066], ["Ca", 0.306, 0.1871, 0.0585], ["O", 0.941, 0.1801, 0.1136], ["O", 0.8654, 0.6754, 0.0981], ["O", 0.4941, 0.1572, 0.2203], ["O", 0.1744, 0.8717, 0.2681], ["Ca", 0.8333, 0.0707, 0.2467], ["Ca", 0.5116, 0.6175, 0.1933], ["Y", 0.1264, 0.1864, 0.75], ["O", 0.334, 0.697, 0.544], ["O", 0.2244, 0.1251, 0.2411], ["Y", 0.8601, 0.3006, 0.7145], ["Y", 0.8441, 0.2859, 0.9964], ["Ca", 0.0146, 0.7989, 0.1758], ["O", 0.1424, 0.1371, 0.9376], ["O", 0.5442, 0.4099, 0.3947], ["Ca", 0.4166, 0.776, 0.3821], ["Ca", 0.3492, 0.982, 0.2111], ["O", 0.2993, 0.0771, 0.747], ["O", 0.7478, 0.9328, 0.3824], ["O", 0.0598, 0.8925, 0.5207], ["Y", 0.582, 0.3277, 0.8963], ["O", 0.5124, 0.9115, 0.6345], ["Y", 0.7457, 0.0386, 0.7828], ["O", 0.8661, 0.159, 0.8584], ["O", 0.9972, 0.2174, 0.6074], ["Ca", 0.739, 0.7786, 0.2481], ["O", 0.5443, 0.453, 0.0752], ["Ca", 0.3604, 0.2127, 0.3649], ["Ca", 0.4499, 0.7333, 0.6839], ["O", 0.7983, 0.4199, 0.5645], ["Ca", 0.6712, 0.5495, 0.4368], ["O", 0.4741, 0.1689, 0.536], ["Ca", 0.0974, 0.3543, 0.9838], ["O", 0.3954, 0.0077, 0.0136], ["O", 0.8106, 0.9184, 0.6391], ["O", 0.2308, 0.3586, 0.125], ["Ca", 0.1274, 0.4878, 0.7394], ["O", 0.7653, 0.4436, 0.2797], ["O", 0.6349, 0.7145, 0.0688], ["Ca", 0.9748, 0.0347, 0.9893], ["O", 0.8577, 0.92, 0.1273], ["O", 0.1869, 0.5151, 0.9218], ["O", 0.1277, 0.8176, 0.0027], ["O", 0.3448, 0.6044, 0.2944], ["Y", 0.1343, 0.0117, 0.3864], ["O", 0.8977, 0.6802, 0.3418], ["O", 0.7116, 0.1986, 0.3461], ["Ca", 0.0091, 0.6182, 0.9754], ["O", 0.6792, 0.2485, 0.0634], ["O", 0.2221, 0.3265, 0.6799], ["Ca", 0.8941, 0.8241, 0.4646], ["O", 0.433, 0.8145, 0.1849], ["O", 0.3904, 0.3098, 0.9213], ["O", 0.5862, 0.1463, 0.8492], ["Ca", 0.885, 0.0687, 0.5367], ["O", 0.2218, 0.1373, 0.4974], ["Y", 0.9239, 0.5334, 0.2183], ["Ca", 0.0754, 0.2379, 0.2317], ["O", 0.7535, 0.1675, 0.6356]]}, "structure_after_r2scan": {"lattice_angstrom": [[11.811, 0.094, 0.053], [0.094, 11.581, 0.191], [0.053, 0.191, 11.333]], "sites_fractional": [["Ca", 0.9398, 0.5491, 0.5041], ["Ca", 0.8742, 0.2876, 0.4168], ["Ca", 0.2186, 0.6988, 0.933], ["O", 0.6061, 0.7073, 0.3588], ["Ca", 0.4183, 0.5037, 0.5168], ["O", 0.1226, 0.5429, 0.5134], ["O", 0.109, 0.6153, 0.1851], ["Ca", 0.7088, 0.5489, 0.0259], ["O", 0.8537, 0.7029, 0.5828], ["Y", 0.7772, 0.8156, 0.9756], ["O", 0.9717, 0.1183, 0.365], ["Ca", 0.5617, 0.0878, 0.0329], ["Y", 0.363, 0.0239, 0.5541], ["O", 0.9955, 0.4513, 0.7445], ["O", 0.8036, 0.6919, 0.8351], ["Ca", 0.6046, 0.065, 0.3839], ["O", 0.3013, 0.9148, 0.4168], ["Ca", 0.7385, 0.5696, 0.706], ["Ca", 0.2056, 0.4939, 0.3081], ["Ca", 0.6792, 0.8134, 0.5514], ["Y", 0.3507, 0.4589, 0.0308], ["Y", 0.1354, 0.3429, 0.529], ["O", 0.7496, 0.4221, 0.8635], ["O", 0.8879, 0.9339, 0.8688], ["O", 0.3651, 0.6484, 0.0699], ["O", 0.9901, 0.4168, 0.0306], ["O", 0.3821, 0.8136, 0.8622], ["Y", 0.926, 0.8161, 0.7208], ["Ca", 0.6142, 0.2903, 0.5492], ["O", 0.023, 0.3916, 0.3473], ["Y", 0.6222, 0.3223, 0.2147], ["Ca", 0.2521, 0.9593, 0.9107], ["Ca", 0.3787, 0.2506, 0.7419], ["O", 0.0707, 0.7085, 0.7964], ["Y", 0.4773, 0.8097, 0.0311], ["O", 0.5931, 0.6341, 0.6012], ["Ca", 0.4914, 0.9726, 0.7909], ["Ca", 0.1993, 0.7211, 0.4786], ["O", 0.5172, 0.3762, 0.6971], ["Ca", 0.2507, 0.7487, 0.2047], ["O", 0.6241, 0.926, 0.9333], ["O", 0.2944, 0.3768, 0.4491], ["Ca", 0.2901, 0.1822, 0.0528], ["O", 0.9386, 0.17, 0.1166], ["O", 0.8762, 0.6583, 0.0691], ["O", 0.4997, 0.1425, 0.2273], ["O", 0.0872, 0.8334, 0.3316], ["Ca", 0.8382, 0.0626, 0.2427], ["Ca", 0.4982, 0.6092, 0.2247], ["Y", 0.1279, 0.1268, 0.7005], ["O", 0.3189, 0.6499, 0.6131], ["O", 0.2171, 0.1151, 0.2469], ["Y", 0.8669, 0.319, 0.7113], ["Y", 0.8459, 0.2997, 0.0179], ["Ca", 0.0103, 0.7863, 0.1501], ["O", 0.1468, 0.1336, 0.9092], ["O", 0.5552, 0.4316, 0.3662], ["Ca", 0.4453, 0.7768, 0.4216], ["Ca", 0.366, 0.9953, 0.2286], ["O", 0.313, 0.0542, 0.7355], ["O", 0.7614, 0.9297, 0.3908], ["O", 0.019, 0.9306, 0.5721], ["Y", 0.5799, 0.3297, 0.8833], ["O", 0.4962, 0.8875, 0.5989], ["Y", 0.7494, 0.0636, 0.7961], ["O", 0.8829, 0.1884, 0.8602], ["O", 0.9902, 0.2262, 0.5978], ["Ca", 0.738, 0.7736, 0.2447], ["O", 0.5413, 0.4523, 0.0697], ["Ca", 0.3575, 0.2418, 0.3397], ["Ca", 0.4545, 0.7154, 0.708], ["O", 0.7941, 0.4256, 0.5524], ["Ca", 0.6884, 0.555, 0.4323], ["O", 0.477, 0.1555, 0.496], ["Ca", 0.1136, 0.35, 0.8847], ["O", 0.3909, 0.0073, 0.0276], ["O", 0.7711, 0.9354, 0.6632], ["O", 0.2662, 0.3519, 0.1671], ["Ca", 0.167, 0.5601, 0.7085], ["O", 0.7796, 0.4198, 0.1732], ["O", 0.6329, 0.7154, 0.0828], ["Ca", 0.9867, 0.0436, 0.9849], ["O", 0.8526, 0.905, 0.1303], ["O", 0.2253, 0.5069, 0.8956], ["O", 0.1583, 0.851, 0.0438], ["O", 0.3346, 0.633, 0.3545], ["Y", 0.1245, 0.011, 0.3958], ["O", 0.8657, 0.6408, 0.3358], ["O", 0.7197, 0.2051, 0.347], ["Ca", 0.9564, 0.5773, 0.8966], ["O", 0.6716, 0.2369, 0.0434], ["O", 0.1966, 0.2999, 0.7072], ["Ca", 0.9223, 0.8121, 0.4279], ["O", 0.4375, 0.8238, 0.217], ["O", 0.3957, 0.2982, 0.9349], ["O", 0.5718, 0.146, 0.8286], ["Ca", 0.8662, 0.0561, 0.5368], ["O", 0.2058, 0.1334, 0.52], ["Y", 0.945, 0.5236, 0.1946], ["Ca", 0.0748, 0.2469, 0.2183], ["O", 0.754, 0.1844, 0.6374]]}, "run_times": ["r²SCAN and HSE06 on the channel's crystal in our DFT code (8 atoms): 8 s on 16 vCPUs (Intel Xeon).", "melt and quench of the insulator on the channel with PET-MAD, 10 runs (281 atoms): 476 to 1,694 s each on 16 vCPUs (AMD EPYC, Intel Xeon).", "r²SCAN relaxation of the stack in our DFT code, 10 runs (377 atoms): 290 to 853 s each on 16 vCPUs (Intel Xeon).", "melt, quench and vibrations of the glass with PET-MAD, on its energy's gradient, 6 runs (101 atoms): 2,936 to 5,643 s each on 4 vCPUs (AMD EPYC, Intel Xeon).", "r²SCAN relaxation of the glass in our DFT code, 6 runs (101 atoms): 200 to 894 s each on 16 vCPUs (AMD EPYC, Intel Xeon).", "levels of the glass in our DFT code, once with HSE06 and twice with dielectric-dependent PBE0, 6 runs (101 atoms): 203 to 677 s each on 16 vCPUs (AMD EPYC, Intel Xeon)."]}